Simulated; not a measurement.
{"what": "The passage of one Bi atom through monolayer 1T-SnS₂ with no defect.", "series": ["Metals through monolayer 1T-SnS₂ with no defect (the metal changes)", "Bi through openings in monolayer 1T-SnS₂ (the opening changes)", "Bi through sheets with no defect (the sheet changes)"], "method": "Plane-wave PAW DFT in our DFT code, with a smooth cutoff about 330 eV, Gaussian smearing of 0.01 eV, a dipole correction and a search for lower electronic states at each minimum and top. Structures, and every value that names no other method, are from r²SCAN+rVV10 on Γ alone, at its own lattice constant. The values of HSE06+rVV10, rev-vdW-DF2, RPBE are single points at those structures, and not their own minima or saddles. HSE06's rVV10 has our DFT code's own fitted damping. RPBE has no dispersion. Each value under energies includes the change that r²SCAN+rVV10 gave on a Γ-centred 3×3 k-mesh. The periodic cell is neutral, with one guest, and the sheet free-standing, with no substrate, metal film or field. Energies are static, with no zero-point or thermal terms, and with collinear spin and no spin–orbit coupling.", "search": "The learned potential PET-MAD-S 1.6 proposed the structures: it dropped the atom on up to ten spots of each face (or of one, where they're alike) and put it at 16 random places in the sheet, all within 2.4 Å of the cell's middle, and relaxed 7 ways through, of which 2 had their minima relaxed in DFT. The minima and tops given here were then relaxed in r²SCAN+rVV10, with every atom free and the cell fixed, the tops by a climbing elastic band. The atom was also dropped on any of the usual sites that those lacked in r²SCAN+rVV10 itself. The path is the lowest over all those hops, which may be joined through copies by symmetry. Hops that looked far lower than the highest weren't climbed. No path was tried on which the atom stays behind in place of one of the sheet's, so a lower route may exist. The landings and the path were chosen on the coarser k-mesh. In choosing the deepest minimum, one more within 0.15 eV of the lowest was also compared on the finer one.", "lab_check": "The barriers are unchecked, as we found no measured one for a metal's passage through a known opening. Against related measurements, mostly on supported sheets or bulk crystals, r²SCAN+rVV10 missed two of our marks. Taking a top under the free atom's energy plus 0.3 eV as passable, it gave 4 of 5 reported outcomes (3 of them inferred with DFT's help), but not the only one that was blocked, Au at bilayer silica. For K on graphene it gave a binding 46% (0.46 eV) stronger, and a height just over 7% lower, than those on graphite, against marks of 25% and 7%. It met our marks on 6 bond lengths in graphene's holes (1.2% off on average; 4 are EXAFS fits of N-doped carbon powders) and on adatoms' sites and magnetism (5 of 6 right, but not Co's site).", "known_errors": "The search can miss a lower path or minimum. A second one, with other random starts and twice the effort, moved 5 of 58 random cases' barriers by over 0.1 eV: one down by 0.4 eV (53%), and four up by 8 to 14%. Another learned potential led DFT to a barrier over 0.1 eV lower in 2 of 27 (by 4 to 5%), and to such a deeper minimum in 1 of 28 (by 7% of its binding). Cells about twice as large moved 10 barriers by 0.05 eV on average (1.5% of their mean, but 45% of the smallest), and their binding energies by up to 7%, though the cases that depend most on the k-mesh weren't among them. In 4 cases VASP, on the same structures, differed by up to 0.02 eV in the barrier (at most 8%) and up to 0.13 eV in the binding energy (29% of that one).", "definitions": "A minimum counts if the guest has pulled none of the sheet's atoms from its place, or else only where no other was found. A landing is the lowest such one that an atom dropped from that side relaxed into, which can lie within the sheet, or at which the proposed paths stopped at over 2.0 Å from the middle on that side, if the way from there has the same top. A barrier is the path's top over that landing, so it leaves out the energy to get away again afterwards. The binding energy is the free atom's and the empty sheet's, less that of the deepest minimum that counts, which needn't lie on the path. A height is over the sheet's middle plane, as that lies about the atom. The solid metal is rhombohedral Bi. An atom is out of its place if it has lost over half of its bonds or, except at a landing, if the guest has taken its site. Such exchanges weren't searched for, and can lie much deeper.", "doubts": ["Some of these results are doubtful; see the notes after them."], "empty_sheet": {"cell": "Sn16S32", "unstrained_lattice_constant_A": 3.655, "faces_are_alike": true, "widest_straight_channel_radius_to_the_nuclei_A": 1.21, "cell_moment_muB": {"r²SCAN+rVV10": 0.0, "HSE06+rVV10": 0.0, "rev-vdW-DF2": 0.0, "RPBE": 0.0}, "highest_filled_and_lowest_empty_level_from_the_upper_vacuum_eV": {"r²SCAN+rVV10": [-7.16, -5.14], "HSE06+rVV10": [-7.49, -4.97]}}, "free_atom_moment_muB": {"r²SCAN+rVV10": 3.0, "HSE06+rVV10": 3.0, "rev-vdW-DF2": 3.0, "RPBE": 3.0}, "energies": {"barrier_from_above_eV": {"r²SCAN+rVV10": 3.48, "HSE06+rVV10": 3.47, "rev-vdW-DF2": 3.1, "RPBE": 2.68}, "binding_energy_eV": {"r²SCAN+rVV10": 0.74, "HSE06+rVV10": 0.91, "rev-vdW-DF2": 1.42, "RPBE": 0.44}, "top_over_the_free_atom_eV": {"r²SCAN+rVV10": 2.74, "HSE06+rVV10": 2.56, "rev-vdW-DF2": 1.68, "RPBE": 2.23}, "deepest_minimum_over_the_solid_metal_eV": {"r²SCAN+rVV10": 1.81}, "top_over_the_solid_metal_eV": {"r²SCAN+rVV10": 5.29}}, "rates": {"about": "log₁₀ of the passages a second of an atom at the upper landing, by Arrhenius's law with an assumed, and not calculated, attempt frequency of 10¹³ per second. It leaves out getting away on the far side, and the atom's leaving by easier ways.", "at_100_C": {"r²SCAN+rVV10": -34.0, "HSE06+rVV10": -33.9, "rev-vdW-DF2": -28.9, "RPBE": -23.2, "spread_in_decades": 10.8}, "at_400_C": {"r²SCAN+rVV10": -13.1, "HSE06+rVV10": -13.0, "rev-vdW-DF2": -10.2, "RPBE": -7.1, "spread_in_decades": 6.0}}, "landing_from_above": {"nearest_neighbours_A": {"S": [2.65, 2.66, 2.71], "Sn": [2.86]}, "guest_hirshfeld_moment_muB": 0.04, "guest_bader_charge_e": 1.01, "sheet_bonds_opened": ["S–Sn from 2.57 to 3.41 Å", "S–Sn from 2.57 to 3.46 Å", "S–Sn from 2.57 to 3.48 Å"], "largest_move_of_a_sheet_atom_A": 0.59, "cell_moment_muB": {"r²SCAN+rVV10": 1.0, "HSE06+rVV10": 1.0, "rev-vdW-DF2": 1.0, "RPBE": 1.0}, "about_the_moments": "On the finer k-mesh r²SCAN+rVV10 gives the cell 0.0 μB, so these moments, and the splitting of any levels, come partly from the coarser one.", "highest_filled_and_lowest_empty_level_from_the_upper_vacuum_eV": {"r²SCAN+rVV10": [-5.29, -5.19], "HSE06+rVV10": [-5.3, -5.03]}}, "top_of_the_path": {"height_A": 0.04, "nearest_neighbours_A": {"S": [2.77], "Sn": [2.87, 2.93]}, "guest_hirshfeld_moment_muB": 0.02, "guest_bader_charge_e": 0.68, "sheet_bonds_opened": ["S–Sn from 2.57 to 5.10 Å", "S–Sn from 2.57 to 3.49 Å", "S–Sn from 2.57 to 5.20 Å", "S–Sn from 2.57 to 3.51 Å", "S–Sn from 2.57 to 4.19 Å", "S–Sn from 2.57 to 4.28 Å"], "largest_move_of_a_sheet_atom_A": 1.83, "cell_moment_muB": {"r²SCAN+rVV10": 1.0, "HSE06+rVV10": 1.0, "rev-vdW-DF2": 1.0, "RPBE": 1.0}, "about_the_moments": "On the finer k-mesh r²SCAN+rVV10 gives the cell 0.65 μB, so these moments, and the splitting of any levels, come partly from the coarser one.", "highest_filled_and_lowest_empty_level_from_the_upper_vacuum_eV": {"r²SCAN+rVV10": [-5.28, -5.17], "HSE06+rVV10": [-5.3, -5.01]}, "energy_of_bending_the_sheet_alone_eV": 4.41}, "lower_minimum_with_an_atom_of_the_sheet_out_of_its_place": {"under_the_deepest_that_counts_eV": 0.31, "height_A": -0.45, "from_the_axis_A": 1.84, "nearest_neighbours_A": {"S": [2.65, 2.65, 2.68]}, "sheet_bonds_opened": ["S–Sn from 2.57 to 5.18 Å", "S–Sn from 2.57 to 5.25 Å", "S–Sn from 2.57 to 5.26 Å"]}, "path": {"about": "From above to below, in r²SCAN+rVV10, without the finer mesh. Energies count from the landing from above, and the images' include the smearing's entropy.", "steps": [{"minimum_eV": 0.0, "nearest_neighbours_A": {"S": [2.65, 2.66, 2.71], "Sn": [2.86]}}, {"hop": "not climbed, as it looked far lower than the highest"}, {"minimum_eV": 0.51, "height_A": 3.19, "nearest_neighbours_A": {"S": [2.51, 2.62, 2.62]}}, {"hop": "not climbed, as it looked far lower than the highest"}, {"minimum_eV": 0.11, "height_A": 3.27, "nearest_neighbours_A": {"S": [2.56, 2.56]}}, {"hop": "climbed", "top_eV": 3.34, "images_height_A": [3.27, 3.03, 2.7, 1.14, 0.04, -0.98, -2.71, -3.25, -3.27], "images_eV": [0.11, 1.23, 1.55, 3.02, 3.34, 3.17, 1.59, 1.0, 0.11], "images_cell_moment_muB": [1.0, 1.0, 1.0, 1.0, 1.0, 1.0, 1.0, 1.0, 1.0]}, {"minimum_eV": 0.11, "height_A": -3.27, "nearest_neighbours_A": {"S": [2.56, 2.56]}}, {"hop": "not climbed, as it looked far lower than the highest"}, {"minimum_eV": 0.51, "height_A": -3.19, "nearest_neighbours_A": {"S": [2.51, 2.62, 2.62]}}, {"hop": "not climbed, as it looked far lower than the highest"}, {"minimum_eV": 0.0, "nearest_neighbours_A": {"S": [2.65, 2.66, 2.71], "Sn": [2.86]}}], "higher_paths_tops_eV": [3.46]}, "structures": {"about": "Cartesian positions in Å, from r²SCAN+rVV10, of the guest and of 24 of the sheet's atoms about its way.", "cell": [[14.62, 0.0, 0.0], [-7.31, 12.662, 0.0], [0.0, 0.0, 17.0]], "empty": ["Sn -0.91 1.58 0.00", "S 0.91 0.53 1.46", "S -0.91 -0.53 -1.46", "S -0.91 3.69 1.46", "S -2.74 2.64 -1.46", "Sn 0.91 -1.58 0.00", "S 2.74 -2.64 1.46", "S 0.91 -3.69 -1.46", "Sn 2.74 1.58 0.00", "S 4.57 0.53 1.46", "S 2.74 -0.53 -1.46", "Sn 0.91 4.75 0.00", "S 2.74 3.69 1.46", "S 0.91 2.64 -1.46", "Sn 4.57 -1.58 0.00", "S 4.57 2.64 -1.46", "S -4.57 -2.64 1.46", "Sn -4.57 1.58 0.00", "S -2.74 0.53 1.46", "S -4.57 -0.53 -1.46", "Sn -0.91 -4.75 0.00", "Sn -2.74 -1.58 0.00", "S -0.91 -2.64 1.46", "S -2.74 -3.69 -1.46"], "landing_from_above": ["Bi 0.90 -1.64 2.33", "Sn -0.94 1.65 0.05", "S 0.92 1.00 1.71", "S -1.00 -0.46 -1.50", "S -0.95 3.74 1.46", "S -2.74 2.63 -1.48", "Sn 0.91 -1.58 -0.53", "S 3.18 -2.88 1.74", "S 0.92 -3.81 -1.47", "Sn 2.77 1.65 0.04", "S 4.57 0.55 1.47", "S 2.83 -0.47 -1.50", "Sn 0.91 4.76 -0.03", "S 2.78 3.74 1.46", "S 0.91 2.59 -1.45", "Sn 4.65 -1.59 0.04", "S 4.57 2.63 -1.48", "S -4.65 -2.65 1.45", "Sn -4.58 1.59 -0.02", "S -2.74 0.55 1.48", "S -4.57 -0.52 -1.49", "Sn -0.97 -4.80 0.07", "Sn -2.82 -1.60 0.04", "S -1.36 -2.89 1.76", "S -2.72 -3.71 -1.44"], "top_of_the_path": ["Bi 0.02 0.00 0.06", "Sn -1.28 1.90 1.76", "S 0.97 1.00 2.53", "S -0.94 -0.97 -2.44", "S -0.95 4.26 2.20", "S -2.50 2.53 -0.52", "Sn 1.29 -1.92 -1.76", "S 2.47 -2.52 0.49", "S 0.98 -4.27 -2.24", "Sn 2.74 1.86 0.76", "S 4.47 0.22 1.34", "S 3.17 -0.69 -2.53", "Sn 0.89 4.78 0.38", "S 2.88 4.04 1.90", "S 0.96 2.51 -0.84", "Sn 4.58 -1.63 -0.65", "S 4.46 2.60 -1.16", "S -4.46 -2.61 1.17", "Sn -4.57 1.65 0.67", "S -3.17 0.75 2.60", "S -4.43 -0.25 -1.34", "Sn -0.89 -4.80 -0.38", "Sn -2.74 -1.88 -0.74", "S -0.98 -2.45 0.87", "S -2.91 -4.01 -1.91"]}, "notes_on_the_results": {"doubts": ["The finer k-mesh moved r²SCAN+rVV10's binding energy from 1.07 to 0.74 eV, so it probably depends on the cell's size too. On that mesh the guest leaves a band partly filled, which at this coverage costs an energy that a lone atom wouldn't pay."]}, "run_times": ["relaxation with r²SCAN+rVV10 in our DFT code (3 atoms): 7 s on 8 vCPUs (AMD EPYC).", "starting structures, relaxed by the learned potential PET-MAD-S 1.6 (48 atoms): 23 s on 4 vCPUs (AMD EPYC).", "r²SCAN+rVV10 relaxations in our DFT code, with searches for lower electronic states, 10 runs (48 to 49 atoms): 19 to 192 s each on 16 vCPUs (AMD EPYC, Intel Xeon).", "a search for resting places and paths, by the learned potential PET-MAD-S 1.6 (49 atoms): 767 s on 8 vCPUs (AMD EPYC).", "r²SCAN+rVV10 climbing elastic band in our DFT code, with a search for lower electronic states at its top, 2 runs (49 atoms): 572 to 993 s each on 16 vCPUs (AMD EPYC, Intel Xeon).", "single points in our DFT code, with searches for lower electronic states, by r²SCAN+rVV10, rev-vdW-DF2, RPBE, 5 runs (1 to 49 atoms): 45 to 373 s each on 16 vCPUs (AMD EPYC, Intel Xeon).", "HSE06+rVV10 single point in our DFT code, started from r²SCAN+rVV10's, with searches for lower electronic states, 2 runs (49 atoms): 170 to 202 s each on 16 vCPUs (AMD EPYC).", "single points in our DFT code, with searches for lower electronic states, by r²SCAN+rVV10 (48 atoms): 25 s on 16 vCPUs (AMD EPYC).", "HSE06+rVV10 single point in our DFT code, started from r²SCAN+rVV10's, with searches for lower electronic states, 2 runs (1 to 48 atoms): 12 to 22 s each on one H200.", "r²SCAN+rVV10 relaxation of the solid metal in our DFT code (2 atoms): 10 s on 8 vCPUs (AMD EPYC)."]}